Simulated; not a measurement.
{"formula": "YCuO2", "space_group": "P6_3/mmc", "property": "barrier to an ion's migration", "of": {"ion": "Cu", "charge": 1, "mechanism": "vacancy", "path": "the easiest that leads in all three directions"}, "method": {"name": "r²SCAN in a supercell, on paths from nudged elastic bands in the learned potential PET-MAD", "program": "The DFT code, with UPET 0.3.1 and ASE 3.30 for the paths", "known_error": ""}, "notes": ["The barrier is the least energy, above the lowest form of one isolated vacancy, at which the hops that were found join into one network in three directions. The energy to make the vacancy, its binding to other defects, and zero-point motion are left out.", "The supercell has 72 atoms and repeats every 10.6 Å, with the crystal's lattice held. The vacancy is made by removing Cu⁺, against a uniform background charge, so no polaron goes with it.", "The potential's own figures and the size corrections come from structures that the learned potential PET-MAD relaxed and DFT didn't. The potential was trained on r²SCAN, and has no notion of charge.", "Each energy has its own size correction, for the strain between the defect and its periodic copies, which the potential finds in a cell of 216 atoms.", "The search follows a limited number of forms and hops, and can miss a lower path.", "Fixed settings of the search for hops, unless a run says otherwise: BFGS relaxes the defect's forms to 0.015 eV/Å or for 150 steps, whichever comes first. Each hop is first relaxed halfway along, in up to 5 of the roomiest ways past the atoms in between. Only hops that may bear on a barrier, and a few more, get a band, by one of those ways. Another way gets one only if its middle lies below that band's top, so a lower way can be missed. A band starts with 5 to 9 images between its ends, and has springs of 1 eV/Å² and the improved tangent. FIRE moves it to 0.3 eV/Å or for 25 steps, and then, with its top image climbing and looser limits for the others, to 0.04 eV/Å or for 80 steps. A band that passes a resting place is split there. A top image that hasn't settled is then moved on its own, by BFGS. A hop is given up if its ends relax to other places, if over 0.12 eV/Å is left on its top image, or if an atom jumps over 2.2 Å between images. In a larger cell BFGS relaxes each form and saddle to 0.01 eV/Å or for 110 steps, with a saddle kept from moving along its unstable mode, or along its band if none is found. It counts as lost there if its fastest atom's distance to one of its 4 nearest neighbours changes by over 0.3 Å. Any band still running 120 minutes into the search is stopped, and so is any relaxation at 180 minutes.", "Fixed settings of the denser bands in PET-MAD: up to 12 hops that still have no saddle, and may decide the easiest path or the barrier that was asked for, get such bands from two starts, and keep the lower. Those have 7 to 35 images between their ends, whatever number the run has set, and springs of 5 eV/Å². FIRE moves them whole for up to 250 steps, and only then do their top images climb, by BFGS. They are given up 220 minutes into the search, and in this potential the search's other two limits on time are 180 minutes longer than usual.", "Fixed settings of DFT's correction of a hop: it takes up to 10 quasi-Newton steps, which start from the potential's force constants and move no atom over 0.2 Å. They end once the next is predicted to change the energy by under 0.02 eV, or 0.06 after the last that is allowed, and that change is added. A saddle whose first forces reach 0.15 eV/Å (rms) is also tested by a step off it, if any step is left.", "The remaining notes are on the crystal's structure and ground state.", "r²SCAN binds monovalent Cu in oxides too weakly against divalent Cu and the metal, by about 0.1 eV for each Cu atom in our test against measurement. So it makes Cu₂O unstable against CuO and Cu, though the real one is stable.", "r²SCAN puts Cu's and Ag's filled d levels too high, so such a compound's gap is typically 0.8 to 1.5 eV too narrow, and can close."], "caution": "Some of these results are doubtful; see the notes after them.", "values": {"barrier_in_all_three_directions_eV": 5.97, "hops_calculated_in_DFT": [{"between": "two Cu sites", "length_Å": 6.02, "saddle_above_the_lowest_form_eV": 5.97}], "neighbours_of_the_moving_ion": {"at_the_limiting_saddle": "2 O at 1.80 Å and 2 Y at 2.39 Å", "nearest_other_atom_there": "O at 2.74 Å", "nearest_O_there_had_they_not_moved": "1.42 to 1.50 Å", "nearest_O_when_it_is_on_its_lattice_site": "2 at 1.81 Å"}, "size_correction_in_the_barrier_eV": -0.56, "by_the_learned_potential_alone": {"barrier_in_all_three_directions_eV": 6.33, "energies_along_the_limiting_hop_without_size_correction_eV": [0.0, 0.0, 0.0, 0.0, 0.0, 0.0, 0.01, 0.0, 0.01, 0.0, 0.0, 0.0, 0.0, 0.0, 0.0, 0.0, 0.03, 0.12, 0.65, 1.5, 2.01, 2.31, 2.66, 3.29, 4.4, 5.74, 6.66, 6.89, 6.4, 5.19, 3.95, 3.05, 2.34, 1.68, 0.75, 0.18, 0.0], "limiting_hop_bows_by_Å": 2.0}}, "structure": {"cell": {"a": 3.533, "c": 11.329}, "sites": [["Y", "2a", 0, 0, 0], ["Cu", "2c", "1/3", "2/3", 0.25], ["O", "4f", "1/3", "2/3", 0.0904]], "relaxed_in": "r²SCAN", "starting_structure": "a calculated one from the Materials Project"}, "ground_state": {"method": "r²SCAN", "program": "dft", "energy_above_hull_meV_per_atom": 20, "magnetic_order": "none"}, "notes_on_the_results": {"notes": ["For the vacancy, DFT's energy is that of a structure which the potential relaxed and DFT didn't, since DFT's forces on it were already small. The search tries no hop longer than 6.3 Å, and the 5.97 eV hop is nearly that long, so it may have missed a lower path.", "On the potential's vacancy and saddle, r²SCAN found forces of 0.09 eV/Å (rms). Relaxing the saddle in r²SCAN moved atoms by up to 0.10 Å. That took 1 step for the saddle.", "Of 2 candidate hops, the potential has a finished band for each. With no correction for the cell's size, it has the limiting hop's top at 6.89 eV. The lowest hop that this calculation left to the potential is one of 3.53 Å along a, with its top at 1.49 eV.", "The easiest path, which crosses the crystal in the ab plane, takes 1.54 eV, by a calculation that rests partly on structures which only the potential relaxed.", "The potential's own barrier is rough, as any over 3 eV is, since a potential learns few cells that are so squeezed.", "In the supercell the potential has 1.49 eV for the saddle that limits its own easiest path, and on the same structures, with no atom moved, a second potential, PET-OMat, has 1.32 eV."]}, "run_times": {"this_property": ["The learned potential PET-MAD, relaxations and nudged elastic bands for a vacancy's hops, then single points of the smaller cell in PET-OMat (71 atoms, at least 2 paths, minima and saddles relaxed again with 215 atoms): 70 min on 16 vCPUs (AMD EPYC).", "The learned potential PET-MAD, finite-difference Hessian to precondition DFT's steps, 2 runs (71 atoms): 71 to 78 s each on 4 vCPUs.", "r²SCAN single point, 3 runs (71 atoms, 1 k-point, charged cell): 21 to 24 s each on 4 vCPUs (Intel Xeon), summing to 67 s.", "Together these used 19 vCPU-hours."]}}